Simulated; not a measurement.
{"formula": "RbSn2Br5", "space_group": "I4/mcm", "property": "relaxed structure and ground state", "method": {"name": "vdW-DF2", "program": "VASP 6.6.1", "in_general": "The crystal is relaxed with density functional theory in VASP, a plane-wave PAW code, using vdW-DF2, a nonlocal van der Waals functional, with spin. DFT starts from a learned potential's guess (PET-MAD or PET-OMat) where that lies near the starting structure, and from the starting structure too where the guess goes far. A few collinear magnetic orders are tried wherever a moment survives, and the relaxation keeps the starting symmetry unless such an order lowers it. All this is at 0 K, for perfectly ordered crystals, without zero-point energy, spin–orbit coupling or a Hubbard U. VASP gives the energies, forces and stresses, and our own optimiser moves the atoms and the cell, with the stress corrected for the finite cutoff."}, "structure": {"cell": {"a": 8.799, "c": 14.92}, "sites": [["Rb", "4a", 0, 0, 0.25], ["Sn", "8h", 0.1838, 0.6838, 0], ["Br", "4c", 0, 0, 0], ["Br", "16l", 0.1584, 0.6584, 0.3623]], "relaxed_in": "vdW-DF2", "starting_structure": "a calculated one from the Materials Project", "before_relaxation": {"space_group": "I4/mcm", "cell": {"a": 8.472, "c": 15.096}, "sites": [["Rb", "4a", 0, 0, 0.25], ["Sn", "8h", 0.1815, 0.6815, 0], ["Br", "4c", 0, 0, 0], ["Br", "16l", 0.1631, 0.6631, 0.3672]]}}, "values": {"volume_Å3_per_atom": 36.1, "density_g_per_cm3": 4.15, "formation_energy_eV_per_atom": -1.147, "band_gap_eV": 2.37, "least_direct_gap_eV": 2.54, "magnetic_order": "none"}, "notes_on_the_results": {"notes": ["Relaxed RbSn₂Br₅: space group I4/mcm, 16 atoms in the primitive cell, 36.10 Å³ per atom, 4.15 g/cm³", "Neighbours: Rb has 10 Br (8 at 3.71 and 2 at 3.73 Å). Sn has 4 Br (2 at 2.84 and 2 at 3.22 Å, the nearest two 93° apart) [SnBr₄, all to one side, with angles of 80, 93 and 150°; 4 more Br at 3.65 Å]. Br1 has 4 Sn at 3.22 Å and 2 Rb at 3.73 Å. Br2 has 1 Sn at 2.84 Å and 2 Rb at 3.71 Å.", "Formation energy: −1.147 eV per atom, from bcc Rb (space group Im-3m), grey Sn (space group Fd-3m) and solid Br₂ (space group Cmce).", "Magnetism: no moments survive from a start with parallel spins.", "Band gap (vdW-DF2): 2.37 eV, indirect, from a point near k = (0.54, 0.02, 0) to the zone-boundary point k = (0, 0, 1). The least direct gap is 2.54 eV, at the zone-boundary point k = (0, 0, 1). Here k is in the reciprocal axes of the conventional cell."]}, "run_times": {"this_calculation": ["VASP, vdW-DF2 single point (16 atoms, 16 k-points, spin-polarised, light settings): 2.7 min on 32 vCPUs (AMD EPYC).", "The learned potential PET-OMat, finite-difference Hessian to precondition DFT's relaxation, 2 runs (16 atoms): 8 to 9 s each on 4 vCPUs (Intel Xeon).", "VASP, vdW-DF2 relaxation, 2 runs (16 atoms): 5.4 min (32 k-points, 3 steps) and 8.4 min (16 k-points, 6 steps) on 32 vCPUs.", "VASP, vdW-DF2 single point with band energies (16 atoms, 16 k-points, bands at 113 k-points): 14 min on 32 vCPUs (AMD EPYC).", "Together these used 16 vCPU-hours."]}}